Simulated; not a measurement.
{"step": "CNH2* → CNH* + H*", "face": "Rh(111)", "about": "Part of a network of reactions for the thermal atomic layer deposition of Rh on itself. The slab was cut from the crystal at rev-vdW-DF2's lattice (a = 3.811 Å), and is 6.6 Å thick, with its lowest 50% of atoms held. In rev-vdW-DF2's tests of this slab with Cl, CO and an adatom, a finer k-mesh than the energies' moved an energy of adsorption by up to 0.01 eV (0.6%), a wider cell (where the site was the same) by 0.04 eV (2.1%), and more held layers by 0.06 eV (3.0%), where the percentages are of those energies' mean size. The clean slab has no moment in rev-vdW-DF2, but r²SCAN+rVV10 has a magnetic state that is 3 meV an atom lower, which isn't used.", "method": "Plane-wave PAW DFT in our DFT code. rev-vdW-DF2 made the structures and vibrations, from starts that learned potentials proposed, and r²SCAN+rVV10, optB88-vdW and RPBE are single points on those structures. optB88-vdW is close kin to rev-vdW-DF2, so their agreement shows little, and RPBE has no dispersion, so it binds large fragments too weakly. A star marks what is adsorbed. Each fragment is alone in its cell on a clean face, where a film that grows is crowded and rough. Energies are electronic, with no zero-point energy unless they say so. The slab is Rh64, with its lowest 32 atoms held, in a cell of 1.01 nm² by 22.5 Å, with a dipole correction. Its k-mesh is 2×2 shifted for structures and 3×3 shifted for energies, which are extrapolated from a Gaussian smearing of 0.2 eV. Each energy had a search for lower electronic states. rev-vdW-DF2's also tested for a magnet, and the other methods have spin only where it found one. Wavenumbers are with the slab held still, so by the reduced mass the stretch of a bond to one of its atoms is too low, by up to about half where that atom is much the lighter. Reactants and products are each at their lowest found, and apart, from runs that aren't among those timed here. Atoms count as bonded within 1.22 times the sum of their covalent radii plus 0.1 Å, and hollows of different stacking aren't told apart.", "search": "The learned potential PET-MAD began 18 scans and 40 guesses with the bonds half made, and refined the lowest, which it also tried at 24 other places. Another learned potential climbed from 32 copies of the lowest tops. DFT tried 4 of the lowest paths, and a lower one may exist. Moves between sites and conformers are taken to be faster than the step. One calculator jumped between all these structures, which is the likely cause of any warning on its trajectory's energy.", "known_errors": ["Against 15 barriers of small molecules on Ru, Rh, Ir and NiAl, derived from measurements (three are those of functionals that match molecular beams, one of them RPBE), the mean absolute error was 0.41 eV (46% of the mean size) in rev-vdW-DF2, 0.50 (55%) in r²SCAN+rVV10, 0.35 (39%) in optB88-vdW and 0.16 (18%) in RPBE. On average rev-vdW-DF2 put the 7 from the gas 0.56 eV (77%) too low, the 5 splittings on the surface 0.29 eV (31%) too low and the 3 recombinations 0.28 eV (22%) too high. In rev-vdW-DF2, 29 differences between them of over 0.2 eV (0.87 on average) were 58% off, and 86% had the right sign. So rev-vdW-DF2 missed our pass mark (0.2 eV and 25%, with differences under 50% off and 85% right in sign). RPBE met it. Trends between faces are barely tested. No measured case had a halogen, a precursor or a large ligand, or was on Mo or a silicide.", "A random 162 steps were searched again on PET-MAD alone, about three times as hard and from another seed. In rev-vdW-DF2 its top was over 0.1 eV lower (about 14% of a typical barrier) in 24, and that much higher in 11. Only 10 of the lower ones were converged saddles that lead to the products, and those were at most 0.5 eV lower.", "As a test of the program alone, VASP made r²SCAN+rVV10 single points on the same structures for 1099 steps of smaller fragments without spin. Its barriers differed from our DFT code's by a mean 0.004 eV (0.6% of their mean size), and by at most 0.03."], "outcome": "The top is a saddle that was converged on DFT's forces, with a negative curvature along its mode. DFT relaxations from its two sides gave the structures before and after it. Those could stop at 0.05 eV/Å, so either may be a shelf and no true minimum.", "top_above_the_reactants_eV": {"rev-vdW-DF2": 1.37, "r²SCAN+rVV10": 1.39, "optB88-vdW": 1.42, "RPBE": 1.53, "range": "0.16 eV, 11% of their mean size (0.05 eV without RPBE)"}, "reaction_energy_eV": {"rev-vdW-DF2": 0.38, "r²SCAN+rVV10": 0.35, "optB88-vdW": 0.38, "RPBE": 0.4, "range": "0.05 eV, 13% of their mean size (0.03 eV without RPBE)", "signs": "agree"}, "rates": {"about": "By transition-state theory, at kT/h over the highest in free energy of the top and the two sides, with no tunnelling, diffusion or count of equivalent paths. Where two fragments meet, a constant is per site, and is to be multiplied by both coverages. The adsorbate's atoms vibrate harmonically on a rigid slab, with imaginary modes and those under 50 cm⁻¹ raised to that, which understates the entropy of what is loosely bound.", "°C": [200, 300, 400], "forward": {"rev-vdW-DF2_zero_point_change_to_the_top_eV": -0.2, "rev-vdW-DF2_prefactor_over_the_top_at_300_°C_per_s": "1.3e+12", "log10_rate_constant_per_s": {"rev-vdW-DF2": [-0.4, 1.8, 3.4], "r²SCAN+rVV10": [-0.6, 1.7, 3.2], "optB88-vdW": [-0.9, 1.4, 3.0], "RPBE": [-2.1, 0.4, 2.2], "range": [1.7, 1.4, 1.2], "range_without_RPBE": [0.5, 0.4, 0.4]}}, "backward": {"rev-vdW-DF2_zero_point_change_to_the_top_eV": -0.02, "rev-vdW-DF2_prefactor_over_the_top_at_300_°C_per_s": "1.5e+12", "log10_rate_constant_per_s": {"rev-vdW-DF2": [1.9, 3.7, 4.9], "r²SCAN+rVV10": [1.3, 3.2, 4.5], "optB88-vdW": [1.3, 3.2, 4.6], "RPBE": [0.3, 2.4, 3.8], "range": [1.6, 1.3, 1.1], "range_without_RPBE": [0.6, 0.5, 0.4]}}}, "in_rev-vdW-DF2": {"apart": {"CNH2*": "C to 3 Rh", "CNH*": "C to 3 Rh", "H*": "H to 3 Rh"}, "along_the_path": {"before": {"eV_against_the_top_on_the_structures_mesh": -1.38, "parting_N2–H3_Å": 1.02, "bonded": "C to 3 Rh"}, "top": {"eV_against_the_top_on_the_structures_mesh": 0.0, "parting_N2–H3_Å": 1.46, "bonded": "C to 3 Rh; N to 1 Rh; H to 1 Rh"}, "after": {"eV_against_the_top_on_the_structures_mesh": -0.96, "parting_N2–H3_Å": 3.2, "bonded": "C to 3 Rh; H to 3 Rh"}}, "at_the_top": {"bonds_to_the_slab_Å": {"C1–Rh(s)": [1.97, 1.98, 2.1], "N2–Rh(s)": [2.3], "H3–Rh(s)": [1.8]}, "own_bonds_Å": {"C1–N2": 1.32, "N2–H4": 1.03}, "bader_charge_e": -0.23, "bader_charges_e": {"C1": 0.24, "N2": -1.07, "H3": 0.19, "H4": 0.41}, "work_function_eV": {"clean": 5.43, "with_it": 5.06}, "d_band_centre_of_the_bonded_atoms_when_clean_eV": -1.77, "largest_move_of_a_slab_atom_Å": 0.14, "wavenumbers_cm-1": "1298i 176 238 343 405 469 531 562 993 1050 1318 3328", "structure_Å": "C1 0.00 0.00 1.26; N2 -0.61 -0.78 2.14; H3 -0.53 -2.12 1.55; H4 -1.27 -0.40 2.84; Rh(s) -1.51 -0.76 0.02; Rh(s) 1.34 -0.78 0.04; Rh(s) -0.10 1.62 0.13; Rh(s) -0.10 -3.08 0.10"}}, "run_times": ["a search for a fragment's poses with the learned potential PET-MAD (68 atoms): 144 s on 16 vCPUs (AMD EPYC).", "a search for a step's saddles with the learned potential PET-MAD (68 atoms): 495 s on 16 vCPUs (AMD EPYC).", "rev-vdW-DF2 search for a saddle and its ends in our DFT code, with the learned potential PET-MAD choosing the steps, 2 runs (68 atoms): 385 to 1,015 s each on 16 vCPUs (AMD EPYC).", "rev-vdW-DF2 relaxation of a slab in our DFT code (64 atoms): 27 s on 16 vCPUs (AMD EPYC).", "rev-vdW-DF2 single point on a slab in our DFT code, with a search for lower electronic states, 3 runs (64 to 68 atoms): 21 to 377 s each on 16 vCPUs (AMD EPYC).", "r²SCAN+rVV10 single point on a slab in our DFT code, with a search for lower electronic states, 2 runs (64 to 68 atoms): 103 to 137 s each on 16 vCPUs (AMD EPYC).", "optB88-vdW single point on a slab in our DFT code, with a search for lower electronic states, 2 runs (64 to 68 atoms): 43 to 67 s each on 16 vCPUs (AMD EPYC).", "RPBE single point on a slab in our DFT code, with a search for lower electronic states, 2 runs (64 to 68 atoms): 26 to 57 s each on 16 vCPUs (AMD EPYC).", "searches for saddles and their ends with a learned potential, and not DFT (68 atoms): 18 s on one shared H100.", "rev-vdW-DF2 force constants of an adsorbate by finite differences in our DFT code (68 atoms): 318 s on 16 vCPUs (AMD EPYC)."]}